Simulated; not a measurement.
{"fragment": "AlH3Cl", "formula": "AlH3Cl", "face": "RuAl(110)", "about": "Part of a network of reactions for the thermal atomic layer deposition of RuAl on itself. The slab was cut from the crystal at rev-vdW-DF2's lattice (a = 2.993 Å), and is 6.3 Å thick, with its lowest 50% of atoms held and Al and Ru outermost. In rev-vdW-DF2 its surface energy is 42% above that of the lowest face that was tried, (100), at chemical potentials midway between those of the film's equilibria with its two neighbouring solids. In rev-vdW-DF2's tests of this slab with Cl, CO and an adatom, a finer k-mesh than the energies' moved an energy of adsorption by up to 0.007 eV (0.4%), a wider cell (where the site was the same) by 0.01 eV (0.6%), and more held layers by 0.05 eV (2.7%), where the percentages are of those energies' mean size. The clean slab has no moment in rev-vdW-DF2, but r²SCAN+rVV10 has a magnetic state that is 1 meV an atom lower, which isn't used.", "method": "Plane-wave PAW DFT. rev-vdW-DF2 made the structures and vibrations, from starts that learned potentials proposed, and r²SCAN+rVV10, optB88-vdW and RPBE are single points on those structures. optB88-vdW is close kin to rev-vdW-DF2, so their agreement shows little, and RPBE has no dispersion, so it binds large fragments too weakly. A star marks what is adsorbed. Each fragment is alone in its cell on a clean face, where a film that grows is crowded and rough. Energies are electronic, with no zero-point energy unless they say so. The slab is Al32Ru32, with its lowest 32 atoms held, in a cell of 1.01 nm² by 22.5 Å, with a dipole correction. Its k-mesh is 2×2 shifted for structures and 3×3 for energies, which are extrapolated from a Gaussian smearing of 0.2 eV. Each energy had a search for lower electronic states. rev-vdW-DF2's also tested for a magnet, and the other methods have spin only where it found one. Free molecules and solids were relaxed in rev-vdW-DF2 too, in cells and meshes of their own, and each method has one cutoff for them and the slab. Atoms count as bonded within 1.22 times the sum of their covalent radii plus 0.1 Å, and hollows of different stacking aren't told apart. Wavenumbers are with the slab held still, so by the reduced mass the stretch of a bond to one of its atoms is too low, by up to about half where that atom is much the lighter.", "search": "The learned potential PET-MAD relaxed 40 starts, which were made by docking it at random sites. It then tried 16 changes to the lowest. Another learned potential relaxed 96 more starts. DFT relaxed 2 of the proposed structures.", "known_errors": ["Against 9 binding energies of H, O and small molecules on Ru, Rh and Ir, derived from measurements, the mean absolute error was 0.33 eV (29% of the mean size) in rev-vdW-DF2, 0.49 (43%) in r²SCAN+rVV10, 0.33 (29%) in optB88-vdW and 0.29 (25%) in RPBE. In rev-vdW-DF2, all of them were too strong. RPBE's error is mostly that of NH₃ and two alkanes, which it binds too weakly or not at all. In rev-vdW-DF2, 7 differences between them of over 0.2 eV (0.61 on average) were 25% off, and 100% had the right sign. So rev-vdW-DF2 missed our pass mark (0.2 eV and 25%, with differences under 50% off and 85% right in sign). Trends between faces are barely tested. No measured case had a halogen, a precursor or a large ligand, or was on Mo or a compound.", "In all 26 whole reactions that were checked against tabulated enthalpies (of metal halides, carbonyls and RuO₄), all four methods put the way from the gaseous precursor to the film too far uphill, by a mean 1.6 to 1.9 eV a molecule (47% to 57% of the mean size). Their spread doesn't show this error, and how it's shared among the steps is unknown.", "A random 75 early fragments were searched again, about three times as hard and from another seed. In rev-vdW-DF2 that found a state over 0.1 eV lower (3% of a mean formation energy) in 6 of them, by at most 0.8 eV. The larger ones among them had had about 50 to 65 starts on PET-MAD, where later ones have 112."], "first_starts_that_became_something_else_on_PET-MAD": {"AlH2Cl* + H*": 13, "AlHCl* + 2 H*": 10, "AlH3* + Cl*": 9, "AlH2* + Cl* + H*": 2}, "formation_energy_eV": {"reaction": "Al(solid) + HCl(g) + H2(g) → AlH3Cl*", "rev-vdW-DF2": -3.58, "r²SCAN+rVV10": -4.11, "optB88-vdW": -3.59, "RPBE": -2.93, "range": "1.18 eV, 33% of their mean size (0.53 eV without RPBE)", "signs": "agree"}, "in_rev-vdW-DF2": {"bonded": "Al to 1 Al and 2 Ru; H to 1 Ru (×2); H to 1 Al and 2 Ru", "bonds_to_the_slab_Å": {"Al1–Ru(s)": [2.5, 2.5], "Al1–Al(s)": [2.67], "H3–Ru(s)": [1.68], "H4–Ru(s)": [1.68], "H5–Al(s)": [1.8], "H5–Ru(s)": [1.82, 1.82]}, "own_bonds_Å": {"Al1–Cl2": 2.1, "Al1–H3": 2.0, "Al1–H4": 2.0, "Al1–H5": 1.88}, "bader_charge_e": -0.12, "bader_charges_e": {"Al1": 1.93, "Cl2": -0.79, "H3": -0.35, "H4": -0.35, "H5": -0.56}, "work_function_eV": {"clean": 4.91, "with_it": 5.21}, "d_band_centre_of_the_bonded_atoms_when_clean_eV": -0.83, "largest_move_of_a_slab_atom_Å": 0.21, "wavenumbers_cm-1": "41 61 180 186 195 295 310 531 542 584 888 919 1411 1716 1723", "poses_and_their_eV_above_it_on_the_structures_mesh": [["Al to 1 Al and 2 Ru; H to 1 Ru (×2); H to 1 Al and 2 Ru", 0.0], ["Al to 1 Al and 2 Ru; H to 1 Al; H to 1 Ru (×2)", 0.03]], "structure_Å": "Al1 0.00 0.00 2.06; Cl2 0.36 -0.25 4.11; H3 0.60 1.89 1.82; H4 -1.58 -1.20 1.82; H5 -1.17 0.83 0.84; Al(s) 1.25 -0.89 -0.13; Ru(s) -1.40 -0.86 0.18; Ru(s) 0.34 1.61 0.18; Al(s) -2.41 1.71 -0.11"}, "run_times": ["a search for a fragment's poses with the learned potential PET-MAD (69 atoms): 161 s on 16 vCPUs (AMD EPYC).", "relaxations with a learned potential, and not DFT (69 atoms): 5 s on one shared H100.", "rev-vdW-DF2 relaxation of a slab, 3 runs (64 to 69 atoms): 22 to 67 s each on 16 vCPUs (AMD EPYC, Intel Xeon).", "rev-vdW-DF2 single point on a slab, with a search for lower electronic states, 3 runs (64 to 69 atoms): 40 to 566 s each on 16 vCPUs (AMD EPYC, Intel Xeon).", "r²SCAN+rVV10 single point on a slab, with a search for lower electronic states, 2 runs (64 to 69 atoms): 60 to 100 s each on 16 vCPUs (AMD EPYC, Intel Xeon).", "optB88-vdW single point on a slab, with a search for lower electronic states, 2 runs (64 to 69 atoms): 61 to 118 s each on 16 vCPUs (Intel Xeon).", "RPBE single point on a slab, with a search for lower electronic states, 2 runs (64 to 69 atoms): 22 s each on 16 vCPUs (AMD EPYC, Intel Xeon).", "rev-vdW-DF2 force constants of an adsorbate by finite differences in the DFT code (69 atoms): 335 s on 16 vCPUs (AMD EPYC)."]}